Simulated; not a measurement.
{"formula": "IrSb2", "space_group": "P2_1/c", "property": "doping limits", "method": {"name": "r²SCAN supercells of the charged native defects, at one k-point, corrected for their size, and set against HSE06's band edges", "program": "VASP 6.6.1, with our DFT code for the band edges and the permittivity, and pydefect 0.10.1 for the correction", "known_error": "Where two crystals' limits differed by 0.75 eV or more, the one with the lower value had reached the higher measured carrier density in 26 of 26 p-type pairs, mostly against three oxides, and 36 of 47 n-type ones, and in wide gaps the limits can be too hopeful by 0.7 eV or more."}, "notes": ["A limit is the Fermi level at which the first of these native defects costs nothing, and says nothing of whether a dopant dissolves or is shallow."], "caution": "The crystal's structure or ground state is in some doubt; see the notes after the results.", "structure": {"cell": {"a": 6.647, "b": 6.594, "c": 6.746, "beta": 114.76}, "sites": [["Ir", "4e", 0.2287, 0.0007, 0.21], ["Sb", "4e", 0.1555, 0.6372, 0.3225], ["Sb", "4e", 0.3505, 0.1338, 0.6223]], "relaxed_in": "r²SCAN", "starting_structure": "a calculated one from the Materials Project"}, "values": {"host_band_gap_eV": 0.76, "p_type_limit_above_valence_band_eV": -0.78, "n_type_limit_below_conduction_band_eV": -0.87, "growth_for_these_limits": "the best for each doping"}, "ground_state": {"method": "r²SCAN", "program": "our DFT code", "energy_above_hull_meV_per_atom": 0, "magnetic_order": "none"}, "notes_on_the_results": {"notes": ["The limits are from vacancies of Ir and Sb; the vacancy of a whole Sb₂ group; interstitial Ir and Sb; the antisites Ir on Sb and Sb on Ir. Net charges are in brackets, with any spin. The elements' usual charges are no guide here, so each is taken with its electrons paired at growing charges of both signs, up to one that is too great for it, and beyond 4 only as far as its ions' full charges lead. Unpaired electrons are tried where one of those states has a level for them. A listed state needn't be the defect's stable one anywhere in the gap, and at a high charge may include carriers that the host traps beside it. A defect that rebuilds its bonds in a way that wasn't calculated may cost less, which would make a limit too hopeful. No group was calculated as an interstitial. The supercell has 48 atoms, and its images lie 9.8 Å apart. There, at one mean-value k-point, away from Γ, VASP relaxed 102 defect structures with PBEsol, and then, with r²SCAN, each defect's best at each charge that it held. A relaxation stops, often at its first step in the second functional, once it is predicted to gain under 4 meV more in the first or 8 meV in the second, and that gain is counted. One that runs out of steps may have up to 50 meV left. The size correction (after Kumagai and Oba) uses a static permittivity of 29 to 31 by axis.", "Aligned by the mean electrostatic potential, HSE06's valence-band top lies 0.16 eV below r²SCAN's, and its conduction-band bottom 0.04 eV above r²SCAN's, whose gap is 0.55 eV with the supercell's settings. These values leave out spin–orbit coupling, which widens the ground state's gap by 0.04 eV. The chemical potentials are bounded by the crystal's competing phases, calculated in our DFT code with r²SCAN at 0 K. Any lower form of its own formula is ignored.", "p-type limit: −0.78 eV, counted from the valence-band top into the gap, and so inside the band. Only with the Fermi level there would interstitial Ir (3+) cost nothing. This is in the growth that favours p-type doping most, with chemical potentials, counted from the elements at 0 K, of −0.69 eV for Ir and −0.31 eV for Sb, in equilibrium with solid IrSb₃ from the Materials Project.", "In that growth, with the Fermi level at the valence-band top, the formation energies, in the order in which the donors would pin it, are 2.34 eV for interstitial Ir (3+), 3.64 eV for Sb on Ir (4+), 3.33 eV for Sb on Ir (3+, spin 1/2), 4.79 eV for interstitial Sb (4+, spin 1/2), 2.51 eV for interstitial Ir (2+, spin 1/2), 4.61 eV for interstitial Sb (3+), 3.12 eV for Sb on Ir (2+), 1.83 eV for interstitial Ir (+), 2.33 eV for the Ir vacancy (+), 5.00 eV for interstitial Sb (2+, spin 1/2), 3.11 eV for Sb on Ir (+, spin 1/2), 3.34 eV for the Sb vacancy (+) and 5.34 eV for interstitial Sb (+). Where a defect costs more at a greater charge, by these energies it never takes that charge with the Fermi level in the gap. Interstitial Ir (3+) has 5 Sb at 2.48 to 2.67 Å and 2 Ir at 2.89 to 2.97 Å.", "n-type limit: −0.87 eV, counted from the conduction-band bottom into the gap, and so inside the band. Only with the Fermi level there would the Ir vacancy (3−) and the Sb vacancy (3−) cost nothing. This is in the growth that favours n-type doping most, with chemical potentials, counted from the elements at 0 K, of −0.37 eV for Ir and −0.46 eV for Sb.", "In that growth, with the Fermi level at the conduction-band bottom, the formation energies, in the order in which the acceptors would pin it, are 2.61 eV for the Ir vacancy (3−), 2.61 eV for the Sb vacancy (3−), 2.93 eV for interstitial Ir (3−), 4.05 eV for the Sb₂ vacancy (4−), 2.22 eV for Ir on Sb (2−), 2.48 eV for the Ir vacancy (2−, spin 1/2), 2.49 eV for the Sb vacancy (2−, spin 1/2), 2.92 eV for interstitial Ir (2−, spin 1/2), 3.59 eV for Sb on Ir (2−), 2.37 eV for Ir on Sb (−, spin 1/2), 2.46 eV for the Sb vacancy (−), 2.64 eV for the Ir vacancy (−), 2.76 eV for interstitial Ir (−) and 6.21 eV for interstitial Sb (−). Where a defect costs more at a greater charge, by these energies it never takes that charge with the Fermi level in the gap. Around the Ir vacancy (3−), its 6 nearest Sb (at first 2.61 to 2.70 Å away) move by up to 0.2 Å inwards, and its nearest Ir (at first 3.17 Å away) moves by under 0.05 Å on average.", "The Ir vacancy (3+), the Ir vacancy (2+), the Sb vacancy (3+), the Sb vacancy (2+), the Sb₂ vacancy (2+), the Sb₂ vacancy (+), Ir on Sb (2+), Ir on Sb (+) and the Sb₂ vacancy (2−) are left out, since each doesn't hold that charge here, and takes electrons from the valence band or from distant atoms. The Sb vacancy (4−), interstitial Sb (3−), interstitial Sb (2−), Ir on Sb (4−), Ir on Sb (3−), Sb on Ir (4−), Sb on Ir (−) and Sb on Ir (3−) are left out, since each doesn't hold that charge here, and gives electrons to the conduction band or to distant atoms. Whether a defect holds a charge was tested only in PBEsol or r²SCAN, so a state that is left out might be held with the Fermi level between r²SCAN's band edge and HSE06's. The p-type limit lies beyond r²SCAN's own band edge, so such a state could pin the Fermi level sooner. A hole or an electron in a wide orbital that is made of a band's own states is taken to move with that band's edge from r²SCAN to HSE06. The formation energies above include that change, which is 0.33 eV for the Sb vacancy (+), 0.04 eV for interstitial Sb (2+, spin 1/2), 0.16 eV for interstitial Sb (4+, spin 1/2), 0.33 eV for Sb on Ir (2+), 0.66 eV for Sb on Ir (4+), 0.49 eV for Sb on Ir (3+, spin 1/2), 0.16 eV for Sb on Ir (+, spin 1/2), 0.08 eV for the Ir vacancy (3−), 0.08 eV for the Sb vacancy (3−), 0.04 eV for the Sb vacancy (2−, spin 1/2), 0.08 eV for interstitial Ir (3−) and 0.04 eV for interstitial Ir (2−, spin 1/2). Far inside a band, a charge state that wasn't calculated can form first. So may one that the defect doesn't hold at the band's edge. Such a limit can therefore be too hopeful, by up to about 1 eV.", "The remaining notes are on the crystal's structure and ground state.", "An estimate puts this formula's other structure higher. It rests on a stored DFT result in ABINIT's r²SCAN, shifted by a fit to the scale of our DFT code's r²SCAN. Only the shift depends on a structure that a learned potential relaxed.", "Without spin–orbit coupling, a narrow gap in r²SCAN of a compound of Sb, Te, Hg or Tl can be too wide as well as too narrow."]}, "run_times": {"this_property": ["Our DFT code, r²SCAN single point (12 atoms, 32 k-points): 9 s on 4 vCPUs (AMD EPYC).", "Our DFT code, HSE06 single point with band energies (12 atoms, 64 k-points, bands at 8 k-points): 5.0 min on 16 vCPUs (AMD EPYC).", "Our DFT code, r²SCAN single point with band energies (12 atoms, 72 k-points, bands at 4 k-points): 14 s on 4 vCPUs (AMD EPYC).", "Our DFT code, r²SCAN DFPT Γ-point phonons, permittivity and Born charges with their ground state (12 atoms, 96 k-points, 288-point k-mesh for the density and further k-points of its own for the field's response): 4.4 min on 16 vCPUs (AMD EPYC).", "pydefect, finite-size charge corrections, 133 runs: 2 to 4 s each on 4 vCPUs, summing to 5.1 min.", "Its runs, timed or not, include those on the perfect crystal, and any on an element, but not those behind its hull of competing phases."]}}